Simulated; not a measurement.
{"formula": "Li2PdO2", "space_group": "Immm", "property": "Seebeck coefficient against doping and temperature", "of": {"carriers": "electrons"}, "method": {"name": "Boltzmann equation at a constant relaxation time, on r²SCAN's bands with spin–orbit coupling", "program": "The DFT code and BoltzTraP2 26.3.1", "known_error": "In our only tests with gaps over 1 eV in r²SCAN, on three oxides and TiCoSb, whose gaps reach 2.2 eV, it fell short of all 14 measured coefficients, typically by a third."}, "notes": ["BoltzTraP2 interpolated the bands from 476 k-points that symmetry leaves distinct, and misses further points near the edges by about 1 meV.", "Each mass is that of one parabolic band with as many electrons and the same conductivity or Seebeck coefficient.", "The values without an axis are for grains of all orientations side by side.", "While one sign of carrier conducts, the coefficient depends on how the relaxation time changes with energy, and not on its length. The second set of values has scattering in proportion to the density of states, which in doped crystals missed measurements by more, nearly always falling short, and sometimes had the wrong sign.", "Doping only moves the Fermi level in the static crystal's bands, which is crude at 10²¹ per cm³. Phonon drag and polarons are left out, and whether the crystal can be so doped or so heated isn't calculated.", "The remaining notes are on the crystal's structure and ground state.", "In our tests on compounds of Rh, Ir, Pd, Pt or Au with oxygen or a halogen, the gap in r²SCAN was typically 30 to 50% narrower than HSE06's, which may itself be too wide."], "caution": "Some of these results are doubtful; see the notes after them.", "structure": {"cell": {"a": 2.991, "b": 3.743, "c": 9.203}, "sites": [["Li", "4i", 0, 0, 0.2992], ["Pd", "2a", 0, 0, 0], ["O", "4j", 0.5, 0, 0.1509]], "relaxed_in": "r²SCAN", "starting_structure": "a measured one from the Crystallography Open Database"}, "values": {"net_doping_per_cm3": [1e+18, 1e+19, 1e+20, 1e+21], "seebeck_coefficient_microvolt_per_K": {"300 K": [-587, -389, -201, -65], "600 K": [-682, -484, -289, -120], "900 K": [-739, -542, -345, -165]}, "seebeck_coefficient_with_scattering_by_density_of_states_microvolt_per_K": {"300 K": [-531, -335, -152, -30], "600 K": [-621, -424, -230, -65], "900 K": [-673, -475, -279, -98]}, "seebeck_coefficient_by_axis_microvolt_per_K": {"a": {"300 K": [-587, -390, -201, -66], "600 K": [-683, -485, -291, -123], "900 K": [-742, -545, -349, -169]}, "b": {"300 K": [-586, -388, -200, -63], "600 K": [-679, -481, -286, -117], "900 K": [-734, -538, -341, -160]}, "c": {"300 K": [-586, -389, -200, -63], "600 K": [-680, -481, -287, -117], "900 K": [-735, -537, -341, -159]}}, "conductivity_over_relaxation_time_1e18_per_ohm_m_s": {"300 K": [0.028, 0.28, 2.8, 24], "600 K": [0.026, 0.26, 2.5, 22], "900 K": [0.022, 0.22, 2.2, 20]}, "conductivity_over_relaxation_time_by_axis_1e18_per_ohm_m_s": {"a": {"300 K": [0.047, 0.47, 4.7, 41], "600 K": [0.043, 0.43, 4.3, 38], "900 K": [0.038, 0.38, 3.8, 34]}, "b": {"300 K": [0.0057, 0.057, 0.56, 4.8], "600 K": [0.0051, 0.051, 0.5, 4.4], "900 K": [0.0044, 0.044, 0.43, 3.8]}, "c": {"300 K": [0.032, 0.32, 3.1, 27], "600 K": [0.029, 0.29, 2.8, 25], "900 K": [0.025, 0.25, 2.4, 22]}}, "undoped_seebeck_coefficient_microvolt_per_K": {"900 K": -407}, "undoped_seebeck_coefficient_with_scattering_by_density_of_states_microvolt_per_K": {"900 K": -812}, "undoped_seebeck_coefficient_by_axis_microvolt_per_K": {"a": {"900 K": -367}, "b": {"900 K": 91}, "c": {"900 K": -624}}, "undoped_conductivity_over_relaxation_time_1e18_per_ohm_m_s": {"900 K": 0.0011}, "undoped_conductivity_over_relaxation_time_by_axis_1e18_per_ohm_m_s": {"a": {"900 K": 0.0019}, "b": {"900 K": 0.0003}, "c": {"900 K": 0.001}}, "undoped_carriers_of_each_sign_per_cm3": {"900 K": 3.4e+16}, "fermi_level_above_the_conduction_band_bottom_eV": {"300 K": [-0.11, -0.05, 0.02, 0.16], "600 K": [-0.28, -0.16, -0.04, 0.14], "900 K": [-0.48, -0.3, -0.12, 0.1]}, "conductivity_mass_in_electron_masses": {"300 K": [0.99, 0.99, 1.0, 1.2], "600 K": [1.1, 1.1, 1.1, 1.3], "900 K": [1.3, 1.3, 1.3, 1.4]}, "seebeck_mass_in_electron_masses": {"300 K": [2.1, 2.1, 2.1, 2.2], "600 K": [2.1, 2.1, 2.2, 2.3], "900 K": [2.2, 2.2, 2.3, 2.3]}, "highest_power_factor_over_relaxation_time_1e10_W_per_m_K2_s": {"300 K": 12, "600 K": 33, "900 K": 54}, "doping_at_that_power_factor_per_cm3": {"300 K": 3e+20, "600 K": 7e+20, "900 K": 1e+21}, "seebeck_coefficient_at_that_power_factor_microvolt_per_K": {"300 K": -135, "600 K": -142, "900 K": -165}, "gap_of_these_bands_eV": 1.61}, "ground_state": {"method": "r²SCAN", "program": "dft", "energy_above_hull_meV_per_atom": 0, "magnetic_order": "none"}, "notes_on_the_results": {"notes": ["The bands have a gap of 1.61 eV, against a gap of 1.61 eV without spin–orbit coupling.", "Within 0.3 eV of their bottom, the conduction bands have minima at a point near k = (0.29, 0, 1) (2 valleys). Here k is in the reciprocal axes of the conventional cell. Valleys with a barrier of under 15 meV between them count as one.", "The undoped values hang on the gap, and the coefficient above all on the assumption that electrons and holes have the same relaxation time. At 900 K they hold only for a perfect crystal, since a real one's defects can outnumber so few carriers. At 900 K the coefficient can be tens of μV/K off, since the sums count no state over 18 kT from the Fermi level. At 300 and 600 K the gap is too wide for the sums to give them.", "The highest power factor is sought among the dopings of 10¹⁷ to 10²¹ per cm³ that give the coefficient the carriers' own sign, and leave the Fermi level within 0.5 eV of the gap. At 900 K it is still rising at one of those limits."]}, "run_times": {"this_property": ["r²SCAN+SOC single point with band energies, 2 runs (5 atoms, 200 k-points): 11 s (bands at 149 k-points) and 11 s (bands at 287 k-points) on 16 vCPUs (Intel Xeon).", "r²SCAN+SOC single point with band energies (5 atoms, 200 k-points, bands at 80 k-points): 17 s on 4 vCPUs (Intel Xeon).", "BoltzTraP2, band interpolation and Boltzmann transport (5 atoms, 5 bands, 476 irreducible k-points): 8 s on 4 vCPUs (AMD EPYC).", "BoltzTraP2, band interpolation and search for valleys (5 atoms, 5 bands, 476 irreducible k-points): 11 s on 4 vCPUs (AMD EPYC).", "Together these used 8.3 vCPU-minutes."]}}